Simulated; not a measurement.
{"formula": "MoPt12Al3", "space_group": "P4/mmm", "property": "Bader charges", "method": {"name": "r²SCAN, with Bader's analysis of the density", "program": "our DFT code", "known_error": "In our tests on over 100 crystals, our DFT code's and VASP's mean charges of an element differed by 0.01 e in the median, and by about 0.3 e at most, in perchlorates, where our DFT code's match a calculation with all the electrons."}, "notes": ["Sites are numbered by element in the order of the structure's list, and are given only where an element's atoms differ by 0.05 e or more.", "A Bader charge is not an oxidation state: in a salt it's usually smaller, and in an alloy it also counts how the atoms share the space.", "Our own script averages the atoms' charges, and gives any maximum of the density on a bond between two like atoms of a non-metal or metalloid to those atoms.", "Electrons between the atoms, as in an electride, count as an atom's unless the density has a maximum there.", "The values leave out spin–orbit coupling.", "The remaining notes are on the crystal's structure and ground state.", "r²SCAN can give a metal moments that are too large, or that the real one lacks, and can choose the wrong order."], "caution": "The crystal's structure or ground state is in some doubt; see the notes after the results.", "values": {"mean_charges_e": {"Mo": 1.29, "Pt": -0.64, "Al": 2.13}, "charges_of_unlike_sites_e": {"Pt1": -0.39, "Pt2": -0.71, "Pt3": -0.74, "Pt4": -0.49, "Pt5": -0.79}, "mean_basin_volumes_Å3": {"Mo": 12.0, "Pt": 17.5, "Al": 5.4}}, "structure": {"cell": {"a": 3.906, "c": 15.617}, "sites": [["Mo", "1a", 0, 0, 0], ["Pt", "1c", 0.5, 0.5, 0], ["Pt", "1d", 0.5, 0.5, 0.5], ["Pt", "2h", 0.5, 0.5, 0.2499], ["Pt", "4i", 0, 0.5, 0.1244], ["Pt", "4i", 0, 0.5, 0.3759], ["Al", "1b", 0, 0, 0.5], ["Al", "2g", 0, 0, 0.2587]], "relaxed_in": "r²SCAN", "starting_structure": "a calculated one from the Alexandria database"}, "ground_state": {"method": "r²SCAN", "program": "our DFT code", "energy_above_hull_meV_per_atom": 20, "magnetic_order": "ferromagnetic", "kind_of_order_is_decided_in_this_method": false}, "notes_on_the_results": {"notes": ["The remaining notes are on the crystal's structure and ground state.", "The magnetic order is undecided, since the lowest states are too close to rank with confidence."]}, "run_times": {"this_property": ["Our DFT code, r²SCAN single point with Bader charges (16 atoms, 1,152 k-points, spin-polarised): 57 s on 16 vCPUs (AMD EPYC)."]}}